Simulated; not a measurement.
{"formula": "Ba5Sc6O14", "space_group": "Cmc2_1", "property": "piezoelectric response", "method": {"name": "r²SCAN, from the Berry phases and stresses of strained cells, the Born charges and the vibrations at Γ, at 0 K", "program": "dft", "known_error": "In our tests of r²SCAN on three crystals like wurtzite, d₃₃ was 2 to 20% from the measured one, and a soft crystal's coefficients, or those whose electrons' and atoms' parts largely cancel, can be much further off."}, "notes": ["The coefficients are the independent ones of one domain, in Voigt's notation, with x along a and y in the plane of a and b. e is for a held strain, and d for a free crystal. Both change sign in the inverted crystal.", "The remaining notes are on the crystal's structure and ground state.", "The gap in r²SCAN is typically 20 to 30% too narrow, by our tests."], "caution": "Some of these results are doubtful; see the notes after them.", "values": {"largest_longitudinal_e_C_per_m2": 0.29, "largest_longitudinal_d_pC_per_N": null, "largest_shear_d_pC_per_N": null, "size_of_hydrostatic_d_pC_per_N": 2.4, "largest_longitudinal_g_mV_m_per_N": null, "largest_thickness_coupling_k2_percent": 1.0, "largest_shear_thickness_coupling_k2_percent": null, "largest_clamped_film_e31f_C_per_m2": 0.49, "largest_harvesting_figure_GPa": null, "e_C_per_m2": {"e15": -0.26, "e24": -0.08, "e31": -0.14, "e32": -0.17, "e33": -0.14}, "d_pC_per_N": null, "elastic_constants_GPa": {"C11": 97.4, "C12": 46.6, "C13": 49.1, "C22": 97.9, "C23": 42.3, "C33": 105, "C44": 27.8, "C55": 6.2, "C66": 13.7}}, "structure": {"cell": {"a": 12.933, "b": 12.187, "c": 11.664}, "sites": [["Ba", "4a", 0, 0.0198, 0], ["Ba", "8b", 0.1402, 0.3266, 0.0441], ["Ba", "8b", 0.1563, 0.3769, 0.4769], ["Sc", "4a", 0, 0.2021, 0.2934], ["Sc", "4a", 0, 0.487, 0.7674], ["Sc", "8b", 0.1412, 0.1496, 0.7326], ["Sc", "8b", 0.242, 0.0985, 0.2647], ["O", "4a", 0, 0.1326, 0.6734], ["O", "4a", 0, 0.1955, 0.1278], ["O", "4a", 0, 0.3609, 0.3285], ["O", "4a", 0, 0.4976, 0.6005], ["O", "8b", 0.1274, 0.1455, 0.3682], ["O", "8b", 0.1287, 0.4363, 0.8491], ["O", "8b", 0.1566, 0.1467, 0.8989], ["O", "8b", 0.218, 0.2775, 0.6644], ["O", "8b", 0.2214, 0.0269, 0.6597]], "relaxed_in": "r²SCAN", "starting_structure": "a calculated one from the Alexandria database"}, "ground_state": {"method": "r²SCAN", "program": "dft", "energy_above_hull_meV_per_atom": 128, "magnetic_order": "none"}, "notes_on_the_results": {"notes": ["Strain coefficients, for a free crystal, as calculated but too unsure to count: d₁₅ = −42.2, d₂₄ = −3.0, d₃₁ = −0.5, d₃₂ = −1.3 and d₃₃ = −0.6 pC/N.", "The longitudinal e is largest in size along (x, y, z) = (0.76, 0.00, 0.65), at −0.29 C/m². Of that, −0.13 comes from the electrons with the atoms held, and −0.16 from the atoms' shifts, to which the vibration at 42 cm⁻¹ (82% Ba and 11% O, by kinetic energy) gives −0.10.", "A plate's most nearly longitudinal thickness vibration has a coupling k² of up to 1.0%, with the plate's normal along (x, y, z) = (0.73, 0.00, 0.68). Along it, the static permittivity with the cell held is 11.0, and the stiffness against stretching is 81 GPa. A shear thickness vibration's k² is too unsure to count as a result, since a small error in the forces would change it by more than a quarter.", "In a film that its substrate holds in the plane, the transverse coefficient e₃₁,f, which is the charge on its faces for a stretch in the plane, is up to 0.49 C/m² in size, with the film's normal along (x, y, z) = (0.96, 0.00, 0.30). With that normal, e₃₁,f is +0.49 C/m² for a stretch along (x, y, z) = (−0.30, 0.00, 0.96), against +0.10 for one across that. Of the +0.49, +0.27 comes from the electrons with the atoms held, and +0.22 from the atoms' shifts, to which the vibration at 42 cm⁻¹ (82% Ba and 11% O, by kinetic energy) gives +0.26. Its square over the permittivity is too unsure to count as a result, since a small error in the forces would change that by more than a quarter.", "The strain coefficients d are too unsure to count one by one, since together they would change by more than a quarter with C₁₁, C₂₂, … C₆₆ each 1 GPa stiffer and the vibrations stiffer by their likely error. Most of that change comes from the vibrations, the lowest of which is at 26 cm⁻¹. So stiffened, the largest longitudinal d would be 11.3 pC/N, a plate's largest voltage coefficient g would be 110 mV m/N and the largest shear coefficient would be 28.7 pC/N. The hydrostatic coefficient, which is the polarisation that an equal pressure on all sides gives, is less sensitive, and is 2.4 pC/N in size. For a field along the polar axis, in whichever sense gives the larger result, the least of the three principal strain coefficients is 0.5 pC/N. That is no further from zero than its error of 0.8 pC/N, so its sign isn't settled.", "Those oversensitive figures came out as follows: the shear k² 9.2%, e₃₁,f²/ε 2.2 GPa, the largest longitudinal d 16.6 pC/N, a plate's largest g 155.5 mV m/N and the largest shear coefficient 42.2 pC/N."]}, "run_times": {"this_property": ["r²SCAN DFPT Γ-point phonons, permittivity and Born charges with their ground state (50 atoms, 16 k-points, further k-points of its own for the field's response): 6.9 min on 16 vCPUs (AMD EPYC).", "r²SCAN single point with Berry-phase polarisation, 7 runs (50 atoms, 3×3×3 k-mesh): 14 to 91 s each on 16 vCPUs, summing to 4.3 min.", "Together these used 3.0 vCPU-hours."]}}